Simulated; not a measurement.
{"formula": "CuGa2AsTe2", "space_group": "I-4m2", "property": "refractive index and optical absorption", "method": {"name": "r²SCAN+rVV10 by independent particles, moved to HSE06's gap, without excitons, local fields, phonons or spin–orbit coupling", "program": "dft", "known_error": "In our tests on 54 crystals with direct gaps over 1.2 eV, it missed the refractive index measured below the gap by 3% on average, while Abbe numbers were about a quarter too high, and absorption near the edge was often only half the measured."}, "notes": ["The onsets share the error of HSE06's gap. In our tests on 80 compounds of Cu or Ag, HSE06 missed the measured gap by 0.35 eV on average, and was usually too narrow.", "The remaining notes are on the crystal's structure and ground state.", "The ground state's two gaps alone don't show whether spin–orbit coupling has inverted the bands.", "r²SCAN+rVV10 puts Cu's and Ag's filled d levels too high, so such a compound's gap is typically 0.6 to 1.1 eV too narrow, and can close.", "With spin–orbit coupling a gap in r²SCAN+rVV10 is usually too narrow, unless the bands are inverted, so it needn't be nearer the real one than the gap without."], "caution": "Some of these results are doubtful; see the notes after them.", "values": {"refractive_index_at_long_wavelengths": 3.29, "electronic_permittivity": 10.8, "refractive_index_at_589_nm": 3.8, "refractive_index_at_589_nm_by_polarisation": {"across c": 3.61, "along c": 4.16}, "birefringence_at_long_wavelengths": 0.119, "birefringence_at_589_nm": 0.553, "abbe_number": null, "onset_of_direct_absorption_at_1_per_μm_eV": 1.0, "onset_above_band_gap_eV": 0.06, "onset_of_direct_absorption_at_10_per_μm_eV": 1.88, "direct_absorption_at_589_nm_per_μm": 16, "efficiency_of_an_ideal_solar_cell_0.5_μm_thick_by_direct_absorption_percent": 28.2}, "structure": {"cell": {"a": 4.14, "c": 17.763}, "sites": [["Cu", "2a", 0, 0, 0], ["Ga", "4e", 0, 0, 0.3266], ["As", "2c", 0, 0.5, 0.25], ["Te", "4f", 0, 0.5, 0.582]], "relaxed_in": "r²SCAN+rVV10", "starting_structure": "a calculated one, made by putting other elements into a structure from the Materials Project or the Crystallography Open Database and relaxing it with the learned potential PET-OMat"}, "ground_state": {"method": "r²SCAN+rVV10", "program": "dft", "energy_above_hull_meV_per_atom": 17, "magnetic_order": "none"}, "notes_on_the_results": {"notes": ["Every transition is moved up by 0.54 eV, which makes the least direct gap 0.94 eV, as in HSE06. That is also its band gap.", "The transition across r²SCAN+rVV10's least direct gap, at Γ, is allowed: its Kane energy 2|p|²/m is 4.9 eV, as a mean over polarisations (7.4 across c and 0.00 along c). That is summed over the 2 transitions within about 0.03 eV of the lowest.", "Some polarisation reaches 1 per μm at 0.97 eV, and at 1.18 eV all of them do, a spread of 0.21 eV. By axis, it is first reached at 0.97 eV across c and 1.18 eV along c.", "Up to 8 eV, the mean ε₂, smoothed, has peaks of 7.4 at 2.4 eV and 14 at 4.3 eV.", "Light of 589 nm lies above the direct gap, so the index there is the real part of a complex one, which we haven't tested and which can change fast with the wavelength. The mean index doesn't rise from 656 nm to 486, where it is 3.83 and 3.42, so it has no Abbe number.", "Sunlight (AM1.5G) offers 51.3 mA/cm² above the band gap of 0.94 eV, of which a film 500 nm thick on a mirror, with no reflection at its front, absorbs 46.9. With only the radiative loss of a perfect absorber with that gap, a film's efficiency would be 28.2%. That is as uncertain as the absorption near the edge.", "The shift exceeds the gap that it corrects, so the strength of the absorption near the edge is uncertain. If p, d or f levels of Te form a band edge, spin–orbit coupling mixes them, which can shrink the spread between polarisations.", "Spin–orbit coupling, which is left out, narrows the least direct gap by 0.19 eV, and may move the onsets by as much."]}, "run_times": {"this_property": ["HSE06 single point with band energies (6 atoms, 147 k-points, bands at 4 k-points): 80 s on 16 vCPUs (Intel Xeon).", "HSE06 single point (6 atoms, 147 k-points): 76 s on 16 vCPUs (Intel Xeon).", "r²SCAN+rVV10 single point with independent-particle optics, 2 runs (6 atoms, 243 k-points): 28 s (1 k-point for the optics, 9 empty bands) and 2.4 min (29 empty bands) on 4 vCPUs (Intel Xeon).", "Together these used 53 vCPU-minutes."]}}